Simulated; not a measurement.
{"formula": "ScRh2Sb", "space_group": "P4/mmm", "property": "electric field gradients and quadrupole couplings", "method": {"name": "r²SCAN", "program": "dft", "known_error": "In our tests on 74 crystals, 83 quadrupole couplings of various elements lay typically 10% from the measured ones, and within 25% four times in five, though small ones can be far off."}, "notes": ["The gradients are for atoms at rest. Vzz is the tensor's principal value of largest size. A coupling is the size of eQVzz/h, for the isotope's tabulated quadrupole moment Q (Stone, IAEA, INDC(NDS)-0833, 2021).", "Spin–orbit coupling is left out, which can move the gradients at and beside Sb. In our tests it moved some heavy elements' by next to nothing, and Bi's in Bi₂Se₃ by over half."], "caution": "Some of these results are doubtful; see the notes after them.", "values": {"sites": {"Sc": {"Vzz_1e21_V_per_m2": -3.35, "asymmetry": 0.0, "isotope": "45Sc", "quadrupole_coupling_size_MHz": 17.8, "highest_NQR_line_MHz": 3.82}, "Rh": {"Vzz_1e21_V_per_m2": -4.04, "asymmetry": 0.9}, "Sb": {"Vzz_1e21_V_per_m2": 6.68, "asymmetry": 0.0, "Vzz_axis": "along c", "isotope": "121Sb", "quadrupole_coupling_size_MHz": 87.8, "highest_NQR_line_MHz": 26.3}}}, "structure": {"cell": {"a": 4.258, "c": 3.676}, "sites": [["Sc", "1a", 0, 0, 0], ["Rh", "2e", 0, 0.5, 0.5], ["Sb", "1c", 0.5, 0.5, 0]], "relaxed_in": "r²SCAN", "starting_structure": "a calculated one from the Open Quantum Materials Database"}, "ground_state": {"method": "r²SCAN", "program": "dft", "energy_above_hull_meV_per_atom": 90, "magnetic_order": "none"}, "notes_on_the_results": {"notes": ["By Löwdin's projections, Sb's p orbital along the axis of Vzz holds 1.08 electrons, and the two across it 1.18 each on average. These counts move charge from anions to cations, so they compare only between sites with like neighbours, and to about 0.03 electron. In our tests an imbalance of under 0.2 electron followed the gradient poorly.", "At Sc and Rh, a coarser mesh of k-points may change the gradient by up to a quarter, or by 0.04 × 10²¹ V/m² where it is small.", "Where the asymmetry is near 1, Vzz's sign and axis say little.", "The remaining notes are on the crystal's structure and ground state.", "Another structure of this formula, one from OQMD in space group I4/mmm, lies 64 meV per atom below the crystal."]}, "run_times": {"this_property": ["r²SCAN single point with electric field gradients (4 atoms, 15,162 k-points): 15 s on 16 vCPUs (Intel Xeon).", "r²SCAN single point with electric field gradients (4 atoms, 5,880 k-points): 28 s on 4 vCPUs (Intel Xeon).", "r²SCAN single point (4 atoms, 3,146 k-points): 39 s on 4 vCPUs (Intel Xeon).", "Together these used 8.5 vCPU-minutes."]}}